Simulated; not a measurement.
{"property": "capture of carriers at a defect's level", "host": "wurtzite ZnO", "formula": "ZnO", "space_group": "P6_3mc", "defect": "Ir on a site of Zn", "symbol": "Ir_Zn", "level": "(+3/+2)", "series": ["Capture at the levels of Ir_Zn in wurtzite ZnO", "Capture at the (+3/+2) level of Ir_Zn in wurtzite ZnO, alone and with a neighbouring defect", "Capture at the (+3/+2) level of defects on a site of Zn in wurtzite ZnO", "Capture at the (+3/+2) level of Ir on a cation's site, in several hosts"], "method": "Every value is calculated by DFT, and not measured, in our plane-wave PAW DFT code. Each is under its method's name: the screened hybrid HSE06; DD-r²SCAN, which is r²SCAN with a share of 1/ε∞ = 0.229 of unscreened exact exchange; the middle-range hybrid HISS; or plain r²SCAN, whose gap is too narrow. The cell has 140 sites, on r²SCAN's lattice, with one mean-value k-point and smooth cutoffs centred on 510 eV (HSE06 and HISS) and 570 eV (DD-r²SCAN and r²SCAN). Each charge's start came from a search of many sites, shapes and spins in r²SCAN and HSE06. HSE06 relaxed those starts. To find two states that a downhill path joins, one charge's structure is then given the other charge and relaxed. Each method relaxed both states at those spins, and followed each along the line through the minima, with closed shells kept unpolarised. Lower electronic states were searched for at both minima's structures, and not at the other points. The points take a looser SCF tolerance than the default, which moved a test's energy by under 0.2 meV. Where the carrier leaves its orbital on the defect, the difference of the two curves is extended as a straight line. Levels have Kumagai and Oba's correction (Phys. Rev. B 89, 195205), and count from that method's own band edges. The ions beyond the cell are added, as a second vibration that a point charge displaces, to the relaxation energies, Huang–Rhys factors, light, barriers and cross-sections. Cross-sections follow Alkauskas, Yan and Van de Walle (Phys. Rev. B 90, 075202), on each method's anharmonic curves. All take HSE06's electron–phonon coupling with the bands within 26 meV of the edge, uncorrected for the cell's charge, and a point charge's Sommerfeld factor at HSE06's harmonic mean mass. That analysis is by our own code. There is no spin–orbit coupling, dispersion term, vibrational entropy or narrowing of the gap by vibrations.", "lab_check": {"result": "This kind missed most of the marks that were set before it was compared with measurements. Only its levels passed. The figures are HSE06's, mostly for Si, Ge and GaN, and no gate oxide or silicon nitride was checked.", "levels": "Passed in HSE06 and DD-r²SCAN, and missed in the other two. 55 of 57 were found, and missed by 0.13 eV on average (10% of the gap), and by up to 0.67. DD-r²SCAN's missed by 0.13, HISS's by 0.18 and r²SCAN's by 0.28. Differences within a host missed by 0.14 eV, which is 90% of their mean size, though those over 0.2 eV had the right sign in 93% of pairs. The only three in oxides (Ga₂O₃ and ZnO) were all about 0.4 eV too shallow (34 to 71% of their depth). HSE06's gaps of GaN and AlN are 8% too narrow, and the other hybrids' 5 to 16% too wide. Oxides' gaps may be further off.", "relaxation_energies": "Missed. 20 were too large by 0.17 eV on average (53% of the measured mean), as an offset and not a factor, and the other hybrids' were larger still. In GaN about 0.07 eV of that comes from how the measured ones are defined. Changes within a host were good to 28%, and those over 0.1 eV had the right sign in 96% of pairs. Ten phonon energies were 37% too low, largely as they leave out the ions beyond the cell.", "light": "Missed. All 16 energies were too low, by 0.45 eV on average (17%; DD-r²SCAN's missed by 12% and HISS's by 11%) and by up to 1.3 in ZnO, though changes over 0.2 eV within a host all had the right sign. Ten widths in GaN were within 11% on average, but their order was unreliable.", "cross_sections": "Missed badly. 30 of 44 got a value. The 16 that release under three times their relaxation energy were off by a median factor of 10, and by up to 10⁵. The other 14 were off by a median factor of about 6,000, and by up to 10¹⁰ or more, nearly all too low, as were all 7 at attractive centres.", "barriers": "Missed. The cross-sections' own had a value for only 11, which missed by 0.02 eV on average, or as much as their size. Of the 16 classical barriers on the curves, 8 were under 0.1 eV, and the rest were 0.12 to 2.3 eV. So a high barrier or a small cross-section here doesn't show that the real capture is slow."}, "known_error": "A random sample, of 69 levels of 25 defects, was repeated in HSE06 in a cell about twice as large, at one k-point. In gaps over 2 eV the levels moved by 0.3% of the gap on average, the relaxation energies by 1.5% of their mean and the barriers by 5% of theirs. In narrower gaps those were 1.3%, 7% and 27%, the last mostly in a few cases. Cross-sections typically moved under twofold, but at worst by over 10⁵ (in Ge). By the later, fuller set of those repeats, about one in nine distances between the minima, and one in seven Huang–Rhys factors, moved by 10% or more. Searching 26 crossings in all coordinates changed their barriers by about 20% of their mean, and lowered 5 by over 0.1 eV. In a small cell, VASP's HSE06 repeated 172 sums of the two relaxation energies to 0.3% of their mean in the wider gaps, and to 0.5% in the narrower. In one more it ended in another electronic state, and was 55% higher. A barrier that rests on an extended curve is rough. Searching 47 defects again, with three times the random moves, found a state that was over 0.1 eV lower at 5 of their 154 stable charges (3%), all in oxides.", "definitions": "Q is the mass-weighted distance along the straight line from the higher charge's minimum (x = 0) to the lower's (x = 1). A charge's relaxation energy is its energy at the other's structure above its own minimum. Its phonon energy is from the cell's curvature along Q about that minimum, and its Huang–Rhys factor counts the phonons in its relaxation. A barrier on the curves is the least classical energy at which the two states meet, with the carrier at its band's edge. Tunnelling or a crossing off the line can make a real activation energy far lower, and a repulsive centre's field adds to it. Marcus's is (released − λ)²/4λ, for the mean relaxation energy λ, where the two are within twofold. A capture is inverted if it releases more than the final charge's relaxation energy. Light's energies are vertical ones, between the level and that band's edge. They're given where they lie in the gap and both charges keep the carrier on the defect, and don't show that it glows. A width is at half height, for a Gaussian. It takes one vibration along the line for all those in the cell, and so is narrower than they would give wherever soft and stiff ones both take part. A cross-section is for direct capture by many phonons alone, into one final structure, and is the coefficient over √(3kT/m), with the density-of-states mass. It leaves out capture through excited or hydrogen-like states, other vibrations, Auger capture and light, so a real one can be far larger. The carrier is taken to be in its band, though many oxides trap holes by themselves. A host's atom between the sites, with an empty site beside it, has sometimes just swung aside by about 1 Å, with its bonds whole. A small v is a vacancy.", "notes_with_values_in_HSE06_unless_they_name_another_method": ["Some of these results are doubtful; see the notes after them."], "band_gap_eV": {"HSE06": 2.54, "DD-r²SCAN": 3.35, "HISS": 3.46, "r²SCAN": 1.26}, "level_above_valence_band_eV": {"HSE06": 0.72, "DD-r²SCAN": 1.01, "HISS": 1.01, "r²SCAN": -0.05}, "distance_between_the_minima_u½Å": {"HSE06": 3.37, "DD-r²SCAN": 3.28, "HISS": 3.17, "r²SCAN": 3.52}, "longest_move_of_an_atom_Å": {"HSE06": 0.21, "DD-r²SCAN": 0.21, "HISS": 0.2, "r²SCAN": 0.21}, "part_of_each_relaxation_energy_from_ions_beyond_the_cell_eV": 0.21, "states": [{"charge": 3, "net_spin_μB": 0, "structure_in_HSE06": "One Ir lies 0.34 Å from a 4-fold site of Zn, with 5 O at 1.84 to 2.05 Å. Of the host's other atoms, these have drawn apart: Zn–O from 1.98 to 3.32 Å.", "relaxation_energy_eV": {"HSE06": 1.07, "DD-r²SCAN": 1.11, "HISS": 1.21, "r²SCAN": 0.79}, "phonon_energy_meV": {"HSE06": 26, "DD-r²SCAN": 27, "HISS": 29, "r²SCAN": 21}, "Huang_Rhys_factor": {"HSE06": 36.0, "DD-r²SCAN": 36.0, "HISS": 37.0, "r²SCAN": 30.0}}, {"charge": 2, "net_spin_μB": 1, "structure_in_HSE06": "One Ir lies 0.36 Å from a 4-fold site of Zn, with 5 O at 1.92 to 2.07 Å. Of the host's other atoms, these have drawn apart: Zn–O from 1.98 to 3.27 Å.", "relaxation_energy_eV": {"HSE06": 1.21, "DD-r²SCAN": 1.26, "HISS": 1.35, "r²SCAN": 0.95}, "phonon_energy_meV": {"HSE06": 28, "DD-r²SCAN": 29, "HISS": 31, "r²SCAN": 24}, "Huang_Rhys_factor": {"HSE06": 39.0, "DD-r²SCAN": 39.0, "HISS": 39.0, "r²SCAN": 34.0}}], "electron_capture": {"reaction": "Ir_Zn(+3) + e⁻ → Ir_Zn(+2)", "centre": "attractive", "energy_released_eV": {"HSE06": 1.83, "DD-r²SCAN": 2.34, "HISS": 2.45, "r²SCAN": 1.31}, "barrier_rests_on_an_extended_curve_in": "HSE06, DD-r²SCAN, HISS and r²SCAN", "barrier_on_the_curves_eV": {"HSE06": 0.08, "r²SCAN": 0.05}, "Marcus's_barrier_eV": {"HSE06": 0.1, "DD-r²SCAN": 0.28, "HISS": 0.27, "r²SCAN": 0.05}, "emitted_light_eV": {"HSE06": 0.62, "DD-r²SCAN": 1.08, "HISS": 1.1, "r²SCAN": 0.36}, "its_width_at_0_K_eV": {"HSE06": 0.46, "DD-r²SCAN": 0.48}, "doubts_on_the_cross_section": "An attractive centre often captures much faster through its hydrogen-like states.", "direct_multiphonon_cross_section_at_300_K_cm²": {"HSE06": 2.1e-16, "DD-r²SCAN": 2.2e-18, "HISS": 4.2e-18, "r²SCAN": 8.8e-16}, "its_range_among_the_hybrids_in_decades": 2.0, "in_HSE06": {"coupling_eV_per_u½Å": 0.0026, "coupling_taken_at": "Ir_Zn(+2)", "Sommerfeld_factor_at_300_K": 27.0, "coefficient_at_300_K_cm³_per_s": 5e-09, "cross_section_cm²": {"150 K": 1.6e-16, "450 K": 2.5e-16}, "its_activation_energy_near_300_K_eV": 0.01}}, "hole_capture": {"reaction": "Ir_Zn(+2) + h⁺ → Ir_Zn(+3)", "centre": "repulsive", "energy_released_eV": {"HSE06": 0.72, "DD-r²SCAN": 1.01, "HISS": 1.01, "r²SCAN": -0.05}, "barrier_on_the_curves_eV": {"HSE06": 0.04, "DD-r²SCAN": 0.0, "HISS": 0.01}, "Marcus's_barrier_eV": {"HSE06": 0.04, "DD-r²SCAN": 0.01, "HISS": 0.01, "r²SCAN": 0.24}, "absorbed_light_that_frees_the_carrier_eV": {"HSE06": 1.93, "DD-r²SCAN": 2.27, "HISS": 2.36, "r²SCAN": 0.9}, "doubts_on_the_cross_section": "The coupling is that of one of several orbitals of nearly the same energy, so the carrier's own may differ. A point charge overstates the repulsion of so heavy or weakly screened a carrier.", "direct_multiphonon_cross_section_at_300_K_cm²": {"HSE06": 2e-20, "DD-r²SCAN": 7e-20, "HISS": 4.8e-20, "r²SCAN": 2e-24}, "its_range_among_the_hybrids_in_decades": 0.5, "in_HSE06": {"coupling_eV_per_u½Å": 0.019, "coupling_taken_at": "Ir_Zn(+3)", "Sommerfeld_factor_at_300_K": 7.1e-06, "coefficient_at_300_K_cm³_per_s": 1.8e-13, "cross_section_cm²": {"150 K": 4.1e-22, "450 K": 1.2e-19}, "its_activation_energy_near_300_K_eV": 0.13}}, "agreement_between_methods": {"the_level_lies": {"in the gap's lower half": "HSE06, DD-r²SCAN and HISS", "outside the gap": "r²SCAN"}, "the_lower_barrier_on_the_curves_is": {"neither, within 0.05 eV or both too high": "HSE06", "the hole's": "DD-r²SCAN and HISS", "the electron's": "r²SCAN"}, "the_electron's_capture_is": {"inverted": "HSE06, DD-r²SCAN, HISS and r²SCAN"}, "the_hole's_capture_is": {"not inverted": "HSE06, DD-r²SCAN, HISS and r²SCAN"}, "range_of_λ_among_the_hybrids_as_percent_of_its_mean": 11}, "atoms_in_HSE06": {"orbital_that_takes_the_carrier": "By Löwdin's projections at x = 0.5 and one k-point, which can make like atoms differ, it has 51% on Ir1 (mostly d), 15% on O1 (mostly p), 12% on O3 (mostly p) and 12% on O2 (mostly p), and 1% on the half of the atoms that is furthest from the defect.", "bonds_and_near_distances_that_change_most_Å_from_+3_to_+2": ["Zn4–O2 2.148 → 2.013", "Zn2–O3 2.145 → 2.011", "Zn7–O1 2.150 → 2.035", "Zn5–O1 2.149 → 2.037", "Zn1–O3 2.194 → 2.093", "O3–Ir1 1.838 → 1.938"], "columns": "atom | place at x = 0, in Å from the defect's middle | move to x = 1, in Å | moments at x = 0 and 1, in μB | Bader charges likewise", "nearest_atoms": ["Ir1 | 0.00 0.00 0.00 | -0.11 0.06 0.01 | 0.00 0.64 | 1.99 1.70", "O1 | -1.58 0.92 -0.16 | -0.17 0.10 -0.04 | 0.00 0.08 | -1.04 -1.16", "O2 | 1.58 0.92 -0.17 | 0.08 -0.10 -0.02 | 0.00 0.10 | -1.04 -1.11", "O3 | 0.00 -1.83 -0.17 | 0.13 -0.03 -0.02 | 0.00 0.10 | -1.04 -1.12", "O4 | 0.00 0.00 2.04 | -0.05 0.03 0.03 | 0.00 0.01 | -1.18 -1.20", "O5 | 0.00 0.00 -2.05 | -0.07 0.04 -0.01 | 0.00 -0.01 | -1.19 -1.20", "Zn1 | 0.00 -1.97 -2.36 | 0.02 0.03 0.08 | 0.00 0.00 | 1.31 1.31", "Zn2 | 1.76 -2.90 0.43 | 0.00 0.03 -0.01 | 0.00 0.01 | 1.32 1.32", "Zn3 | -1.76 -2.90 0.43 | 0.13 0.07 -0.05 | 0.00 0.00 | 1.32 1.31", "Zn4 | 3.39 -0.07 0.42 | -0.04 -0.01 -0.02 | 0.00 0.01 | 1.32 1.32", "Zn5 | -3.40 -0.08 0.42 | 0.01 0.04 -0.01 | 0.00 0.01 | 1.32 1.32", "Zn6 | 1.63 2.98 0.44 | -0.01 -0.14 -0.05 | 0.00 0.00 | 1.32 1.31", "Zn7 | -1.63 2.98 0.44 | -0.03 -0.03 -0.01 | 0.00 0.01 | 1.32 1.32"]}, "curves_in_HSE06": {"columns": "x | Q in u½Å | the cell's energy in eV above its own minimum, of Ir_Zn(+3) | of Ir_Zn(+2). Brackets mark a point that the curve leaves out, as one charge's electrons are changing their state there or before it, and a dash one that wasn't obtained.", "points": ["-1.74 | -5.84 | 2.577 | –", "-1.25 | -4.22 | 1.387 | –", "-0.81 | -2.74 | 0.595 | –", "-0.39 | -1.33 | 0.141 | (1.577)", "0.00 | 0.00 | 0.000 | 1.000", "0.25 | 0.84 | 0.056 | 0.581", "0.50 | 1.68 | 0.223 | 0.263", "0.75 | 2.53 | 0.495 | 0.067", "1.00 | 3.37 | 0.862 | 0.000", "1.36 | 4.59 | 1.536 | 0.142", "1.75 | 5.88 | 2.375 | 0.597", "2.15 | 7.23 | (3.349) | 1.391", "2.58 | 8.68 | – | 2.592"]}, "host_crystal": {"primitive_cell_Å": ["3.2354 0.0000 0.0000", "-1.6177 2.8020 0.0000", "0.0000 0.0000 5.2115"], "supercell_matrix": [[2, 4, -1], [1, -3, -1], [-4, -3, -1]], "nearest_image_Å": 12.4, "means_over_directions_in_r²SCAN": {"optical_permittivity": 4.36, "static_permittivity": 9.08, "mean_longitudinal_optical_phonon_meV": 70}, "masses_of_one_band_and_valley_in_HSE06": {"electron": {"density_of_states": 0.25, "harmonic_mean": 0.25}, "hole": {"density_of_states": 1.7, "harmonic_mean": 0.7}}}, "notes_on_the_results": {"notes_with_values_in_HSE06_unless_they_name_another_method": ["In HISS the carrier changes its orbital on the defect between the minima. The curves keep to one orbital, so barriers beyond that change are less sure.", "In r²SCAN the level lies outside the gap, so one of the two charges would give up its carrier to a band."]}, "run_times": ["HSE06 relaxation and search for lower electronic states in our DFT code, 3 runs (140 atoms): 29 to 45 s each on one H100.", "HSE06 in our DFT code: both charges' relaxations, the points of both curves, and the searches for lower electronic states (140 atoms): 211 s on one H100.", "HSE06 relaxation of the perfect supercell, and band edges in the primitive cell, in our DFT code (140 atoms): 13 s on one H200.", "HSE06 electron–phonon couplings with the band edges in our DFT code (140 atoms): 117 s on one H100.", "DD-r²SCAN in our DFT code: both charges' relaxations, the points of both curves, and the searches for lower electronic states (140 atoms): 444 s on one H100.", "DD-r²SCAN relaxation of the perfect supercell, and band edges in the primitive cell, in our DFT code (140 atoms): 16 s on one H100.", "HISS in our DFT code: both charges' relaxations, the points of both curves, and the searches for lower electronic states (140 atoms): 438 s on one H100.", "HISS relaxation of the perfect supercell, and band edges in the primitive cell, in our DFT code (140 atoms): 26 s on one H200.", "r²SCAN in our DFT code: both charges' relaxations, the points of both curves, and the searches for lower electronic states (140 atoms): 1,133 s on 32 vCPUs (AMD EPYC 9755).", "r²SCAN relaxation of the perfect supercell, and band edges in the primitive cell, in our DFT code (140 atoms): 19 s on 32 vCPUs (AMD EPYC 9755)."]}